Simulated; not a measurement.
{"formula": "BaZn2(AsO4)2", "space_group": "P2_1/c", "property": "point defect", "of": {"defect": "N on O's site", "site": ["O", "4e", 0.2364, 0.08, 0.8174]}, "method": {"name": "HSE06 supercell at one k-point, with the atoms held where r²SCAN left them after a search in PBEsol, and corrected for its size", "program": "VASP 6.6.1, with our DFT code for the band gap and the permittivities, and pydefect 0.10.1 for the correction"}, "notes": ["Each charge's spin was chosen at a k-point that splits degenerate levels, and in PBEsol unless another came close there, so a higher one may be the true one. Only the nearest neighbours are listed, so longer bonds may be left out.", "The remaining notes are on the crystal's structure and ground state.", "The gap in r²SCAN is typically 20 to 30% too narrow, by our tests."], "caution": "Some of these results are doubtful; see the notes after them.", "values": {"host_band_gap_eV": 5.2, "stable_charges": [1, 0, -1], "transition_levels": [{"charges": "+1/0", "above_valence_band_eV": 0.88, "below_conduction_band_eV": 4.32}, {"charges": "0/-1", "above_valence_band_eV": 2.83, "below_conduction_band_eV": 2.37}]}, "structure": {"cell": {"a": 8.831, "b": 10.027, "c": 9.405, "beta": 91.41}, "sites": [["Ba", "4e", 0.2491, 0.0855, 0.1097], ["Zn", "4e", 0.0804, 0.6857, 0.0568], ["Zn", "4e", 0.4291, 0.0758, 0.7194], ["As", "4e", 0.0598, 0.0861, 0.7431], ["As", "4e", 0.4476, 0.7007, 0.067], ["O", "4e", 0.0093, 0.0638, 0.3076], ["O", "4e", 0.06, 0.1958, 0.6081], ["O", "4e", 0.0547, 0.6308, 0.6226], ["O", "4e", 0.2364, 0.08, 0.8174], ["O", "4e", 0.282, 0.6424, 0.0018], ["O", "4e", 0.4195, 0.1942, 0.5594], ["O", "4e", 0.4383, 0.6381, 0.6206], ["O", "4e", 0.4903, 0.1032, 0.2959]], "relaxed_in": "r²SCAN", "starting_structure": "a measured one from the Crystallography Open Database"}, "ground_state": {"method": "r²SCAN", "program": "our DFT code", "energy_above_hull_meV_per_atom": 0, "magnetic_order": "none"}, "notes_on_the_results": {"notes": ["Charges from +1 to −1 were calculated, in a supercell of 104 atoms whose images lie 12.7 Å apart. There, at one mean-value k-point, away from Γ, VASP relaxed twelve defect structures with PBEsol, and then, with r²SCAN, the best at each charge that the defect held. A relaxation stops, often at its first step in the second functional, once it is predicted to gain under 4 meV more in the first or 8 meV in the second, and that gain is counted. One that runs out of steps may have up to 50 meV left. The size correction (after Kumagai and Oba) uses a static permittivity of 7.2 to 7.5 by axis. Of three sites it is on the one that is lowest at a charge of −1, by 0.05 and 0.26 eV in PBEsol. Its other charges were started only there, and on another site its levels may differ. Of the eight sites that O has, only three were calculated.", "VASP then ran HSE06 on three of the defect's structures and on the perfect cell, with the atoms held. Those are the states that were stable in r²SCAN or might become so, and the hybrid hasn't tested any other charge. The valence-band top is the perfect cell's highest level, moved by r²SCAN's step from its k-point to the true top, and the gap of 5.2 eV is HSE06's by our DFT code.", "As the Fermi level rises through the gap, the defect's charge goes from +1 to 0, then −1. (+1/0) lies 0.88 eV above the valence-band top and 4.32 eV below the conduction-band bottom. (0/−1) lies 2.83 eV above the valence-band top and 2.37 eV below the conduction-band bottom.", "Counting from the valence-band top, the study from r²SCAN's energies, in the same gap, has (+1/0) at 1.04 eV; (0/−1) at 2.81 eV.", "At a charge of −1, it has 1 As at 1.70 Å and 1 Zn at 1.87 Å, where O had 1 As at 1.69 Å and 1 Zn at 1.96 Å. At a charge of 0, with one unpaired electron and 87% of the atoms' spin on one N, it has 1 As at 1.79 Å and 1 Zn at 1.93 Å, where O had 1 As at 1.69 Å and 1 Zn at 1.96 Å. At a charge of +1, with two unpaired electrons and 79% of the atoms' spin on one N, it has 1 As at 1.86 Å and 1 Zn at 2.01 Å, where O had 1 As at 1.69 Å and 1 Zn at 1.96 Å.", "At a charge of +1, HSE06 leaves a force of 0.7 eV/Å, net of any in the perfect cell, on an atom, so that state might gain up to some tenths of an eV by relaxing.", "HSE06 often makes so wide a gap too narrow, by a few tenths of an eV or, in the widest, by over 2 eV, so levels may lie further from one edge or both than is given, and one just inside the true gap may be missed."], "on_the_method": {"known_error": "Only two deep acceptors' levels were checked, which were 0.06 and 0.13 eV deeper than measured."}}, "run_times": {"this_property": ["Our DFT code, r²SCAN single point (52 atoms, 16 k-points): 13 s on 16 vCPUs (AMD EPYC).", "Our DFT code, HSE06 single point (52 atoms, 8 k-points): 4.2 min on 32 vCPUs (AMD EPYC).", "Our DFT code, r²SCAN single point with band energies (52 atoms, 24 k-points, bands at 4 k-points): 19 s on 16 vCPUs (AMD EPYC).", "Our DFT code, r²SCAN DFPT Γ-point phonons, permittivity and Born charges with their ground state (52 atoms, 16 k-points, further k-points of its own for the field's response): 4.8 min on 16 vCPUs (AMD EPYC).", "pydefect, finite-size charge corrections, 13 runs: 2 to 3 s each on 4 vCPUs (AMD EPYC), summing to 27 s.", "Its runs, timed or not, include those on the perfect crystal, and the semilocal search for the defect's structures."]}}